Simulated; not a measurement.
{"formula": "SrGeWO6", "space_group": "P312", "property": "lattice thermal conductivity", "of": {"temperature_K": 600}, "method": {"name": "the phonons' Boltzmann equation with three-phonon, four-phonon and isotope scattering, and wave-like tunnelling between branches, on forces from r²SCAN", "program": "The DFT code, phono3py 4.13 and FourPhonon 1.3, with our own scripts for the force constants", "known_error": "In our test of r²SCAN near 300 K on 7 crystals with such strongly damped phonons, it was typically a factor of 1.4 from the measured value, and mostly too low."}, "notes": ["The crystal is taken as perfectly ordered, and any mixing of its elements on one kind of site, as in a solid solution, would usually lower the conductivity, and greatly if their masses differ widely.", "The conductivity is a mean over directions, for the perfect lattice as it is at 0 K, whether or not that survives to this temperature.", "The force constants were fitted to the forces in 158 randomly displaced supercells, with Born charges found by perturbation theory with r²SCAN.", "The strongest bonds set the cubic forces' share, which says little of a loosely held atom.", "The carriers' medians are weighted by the heat that each mode carries, and that of the free path needn't be the product of the other two. These medians follow whichever modes still carry the heat, so more scattering can raise them.", "Branches are counted from the lowest at each wavevector.", "The phonons' mesh has 1,089 wavevectors, and a listed mode's share of the heat is that of all its equivalent wavevectors together. The modes nearest Γ also stand for the longer waves that the mesh misses, so their shares, and those of the lowest frequencies, depend on the mesh.", "Tunnelling between branches is in the conductivity, and is left out of the shares of the heat and of the medians.", "Wavevectors q are in the reciprocal axes of the conventional cell.", "The values leave out spin–orbit coupling.", "The remaining notes are on the crystal's structure and ground state.", "In a wide-gap oxide of Ti, V, Nb, Ta, Mo or W, the gap in r²SCAN is typically 0 to 15% below the measured edge of absorption, by our tests."], "caution": "Some of these results are doubtful; see the notes after them.", "structure": {"cell": {"a": 5.102, "c": 5.355}, "sites": [["Sr", "1a", 0, 0, 0], ["Ge", "1d", "1/3", "2/3", 0.5], ["W", "1f", "2/3", "1/3", 0.5], ["O", "6l", 0.0035, 0.3885, 0.6994]], "relaxed_in": "r²SCAN", "starting_structure": "a calculated one from the Open Quantum Materials Database"}, "values": {"conductivity_W_per_m_K": 2.2, "conductivity_by_axis_W_per_m_K": {"a": 2.5, "b": 2.5, "c": 1.6}, "isotopically_pure_conductivity_W_per_m_K": 2.2, "conductivity_in_100_nm_grains_W_per_m_K": 1.9, "conductivity_by_axis_within_one_100_nm_grain_W_per_m_K": {"a": 2.2, "b": 2.2, "c": 1.4}, "frequency_below_which_heat_is_carried_in_100_nm_grains_cm-1": {"50%": 60, "90%": 168}, "percent_of_heat_by_the_lowest_three_branches_in_100_nm_grains": 73, "lattice_thermal_diffusivity_mm2_per_s": 0.79, "isochoric_heat_capacity_MJ_per_m3_K": 2.83, "heat_carriers": {"median_free_path_nm": 8.4, "median_speed_km_per_s": 2.6, "median_lifetime_ps": 3.2, "percent_of_heat_capacity_that_carries_half_the_heat": 1.0}, "frequency_below_which_heat_is_carried_cm-1": {"50%": 51, "90%": 151}, "percent_of_heat_by_frequency_cm-1": {"0 to 50": 46, "50 to 100": 36, "100 to 150": 9, "150 to 200": 3, "200 to 250": 1, "250 to 300": 2, "over 300": 3}, "percent_of_heat_by_branch": {"1": 23, "2": 27, "3": 27, "4": 7, "5": 2, "6": 2, "7 to 27": 11}, "modes_that_carry_the_most_heat": [{"branch": 3, "at": "q = (1/11, 0, 0)", "equivalent_wavevectors": 6, "frequency_cm-1": 44, "speed_km_per_s": 6.3, "lifetime_ps": 16, "percent_of_heat": 12.3}, {"branch": 3, "at": "q = (1/11, 0, 1/9)", "equivalent_wavevectors": 12, "frequency_cm-1": 51, "speed_km_per_s": 5.6, "lifetime_ps": 4.2, "percent_of_heat": 4.5}, {"branch": 2, "at": "q = (1/11, 0, 1/9)", "equivalent_wavevectors": 12, "frequency_cm-1": 28, "speed_km_per_s": 2.7, "lifetime_ps": 18, "percent_of_heat": 4.5}, {"branch": 1, "at": "q = (1/11, 0, 1/9)", "equivalent_wavevectors": 12, "frequency_cm-1": 26, "speed_km_per_s": 3.5, "lifetime_ps": 9.3, "percent_of_heat": 3.9}, {"branch": 3, "at": "q = (0, 0, 1/9)", "equivalent_wavevectors": 2, "frequency_cm-1": 30, "speed_km_per_s": 4.1, "lifetime_ps": 28, "percent_of_heat": 3.5}, {"branch": 2, "at": "q = (1/11, 0, 0)", "equivalent_wavevectors": 6, "frequency_cm-1": 24, "speed_km_per_s": 3.5, "lifetime_ps": 10, "percent_of_heat": 2.3}, {"branch": 2, "at": "q = (1/11, 1/11, 0)", "equivalent_wavevectors": 6, "frequency_cm-1": 38, "speed_km_per_s": 3.2, "lifetime_ps": 9.5, "percent_of_heat": 1.5}, {"branch": 2, "at": "q = (1/11, 1/11, 1/9)", "equivalent_wavevectors": 6, "frequency_cm-1": 34, "speed_km_per_s": 2.6, "lifetime_ps": 12, "percent_of_heat": 1.1}], "heat_capacity_weighted_anharmonic_linewidth_percent_of_frequency": 6.4, "cubic_forces_at_classical_thermal_displacements_percent_of_harmonic": 20, "four_phonon_percent_of_heat_carrying_phonons_scattering": 12, "tunnelling_percent_of_conductivity": 22}, "ground_state": {"method": "r²SCAN", "program": "dft", "energy_above_hull_meV_per_atom": 90, "magnetic_order": "none"}, "notes_on_the_results": {"notes": ["The conductivity would be 11% higher without four-phonon scattering, and 1% higher in the relaxation-time approximation.", "Our own correction for the longest sound waves, which phono3py's mesh samples poorly, gives 10% of the conductivity.", "The grains' walls are taken to scatter every phonon. The conductivity in grains includes 0.49 W/(m K) of tunnelling, which was calculated again with the walls' scattering added to the modes' widths. The values by axis within one grain include tunnelling.", "Tunnelling isn't calculated again for the mean values without four-phonon scattering and with one isotope of each element, but is held at 0.48 W/(m K).", "By the fitted force constants, the lowest optical mode at Γ is 72 cm⁻¹, moving the atoms mostly along c, with 54% of its kinetic energy on Ge, 31% on W and 12% on O; and the lowest mode of the waves that double the cell, at L, is 24 cm⁻¹, with 42% of its kinetic energy on Sr, 41% on W and 12% on O. Under 40 cm⁻¹ the fit can be off by tens of cm⁻¹, and can hide a weak instability. A mode can be low because its atoms are heavy, so these shares needn't show which atom is held most loosely.", "At 600 K its phonons are strongly damped. Heat then also shifts their frequencies, which is left out, and can change the value by a third or more.", "A separate calculation of its harmonic spectrum, by frozen waves, found no imaginary mode at its own wavevectors."]}, "run_times": {"this_property": ["Drawing of randomly displaced supercells: 2 s on 4 vCPUs (AMD EPYC).", "r²SCAN single point, 160 runs: from 8 s (27 atoms, 2×2×2 k-mesh) to 53 s (45 atoms, 9 k-points) on 4 vCPUs (Intel Xeon), summing to 67 min.", "r²SCAN single point, 2 runs (45 atoms, 12 k-points): 12 to 18 s each on 16 vCPUs (Intel Xeon).", "r²SCAN DFPT permittivity and Born charges with their ground state (9 atoms, 81 k-points, further k-points of its own for the field's response): 24 s on 4 vCPUs (Intel Xeon).", "phono3py and FourPhonon, phonon Boltzmann transport with three-phonon scattering and randomly sampled four-phonon processes, after a fit of force constants to given forces (9 atoms, 1,089 three-phonon q-points): 4.9 min on 16 vCPUs (Intel Xeon).", "Together these used 5.9 vCPU-hours."]}}